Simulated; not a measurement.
{"formula": "CsCuZrTeS2", "space_group": "Cmcm", "property": "orbital make-up of the electronic states", "method": {"name": "r²SCAN+rVV10, with Löwdin's projections of the states", "program": "our DFT code", "known_error": "In our tests on 61 crystals, our DFT code and VASP agreed within 0.05 eV on a centre and 1 point on a share nine times in ten, but another choice of orbitals often changes a share by 10 to 60% of itself, and typically moves a centre by 0.1 eV, or by 0.3 for an early metal's d and 0.7 for a metal's p."}, "notes": ["Our DFT code projects the states on free atoms' orbitals, made orthogonal by Löwdin's method, and our own script averages over energy, so counts and shares are approximate.", "A shell's centre is the mean energy of the middle 80% of its filled states, over all its element's atoms, and its marks are the means around their 10% and 90% points. Its count includes its share of the bonds, so a formally empty shell has one too.", "Densities of states are of both spins, and are converged to about 5%, except beside narrow peaks and in dips. Those at the Fermi level are averaged over about 0.1 eV, so beside a steep edge they take in its tail.", "The empty d shell of Cs isn't projected on, though those of Ca, Sr and Ba are. So the other atoms' figures take in part of that weight, and can read up to about a fifth higher than they would beside one of those three.", "The rest of the states lies in shells that aren't named, such as most elements' outer s, or in no orbital, as between the atoms. Most metals' empty p shells aren't projected on, so their neighbours' counts and shares take in part of that weight.", "These states are calculated without spin–orbit coupling, which would split Cs 5p and Te 5p.", "The remaining notes are on the crystal's structure and ground state.", "r²SCAN+rVV10 puts Cu's and Ag's filled d levels too high, so such a compound's gap is typically 0.6 to 1.1 eV too narrow, and can close."], "values": {"filled_shells": {"Cs 5p": {"electrons_per_atom": 6.0, "centre_eV": -9.84, "lower_mark_eV": -10.4, "upper_mark_eV": -9.4}, "Cu 3d": {"electrons_per_atom": 9.7, "centre_eV": -3.26, "lower_mark_eV": -4.6, "upper_mark_eV": -1.8}, "Zr 4d": {"electrons_per_atom": 2.7, "centre_eV": null, "lower_mark_eV": null, "upper_mark_eV": -1.8}, "Te 5s": {"electrons_per_atom": 1.8, "centre_eV": -11.98, "lower_mark_eV": -12.3, "upper_mark_eV": -8.7}, "Te 5p": {"electrons_per_atom": 4.7, "centre_eV": -3.37, "lower_mark_eV": -5.4, "upper_mark_eV": -1.3}, "S 3p": {"electrons_per_atom": 4.8, "centre_eV": -4.07, "lower_mark_eV": -5.5, "upper_mark_eV": -2.0}}, "states_at_the_fermi_level_per_eV_per_atom": 0.041, "mean_states_per_eV_per_atom_in_ranges_from_the_fermi_level": {"−1.5 to 0 eV": 0.15, "−0.3 to 0 eV": 0.03, "0 to 0.3 eV": 0.21, "0 to 1.5 eV": 0.57}, "shares_at_the_fermi_level_percent": {"Zr 4d": 63, "Te 5p": 12, "S 3p": 9, "Cu 3d": 4, "the rest": 12}, "states_at_the_fermi_level_per_eV_per_atom_of_its_element": {"Cu 3d": 0.011, "Zr 4d": 0.16, "Te 5s": 0.001, "Te 5p": 0.03, "S 3p": 0.011}}, "structure": {"cell": {"a": 3.852, "b": 16.588, "c": 10.397}, "sites": [["Cs", "4c", 0, 0.2255, 0.25], ["Cu", "4c", 0, 0.5237, 0.25], ["Zr", "4a", 0, 0, 0], ["Te", "4c", 0, 0.9191, 0.25], ["S", "8f", 0, 0.403, 0.5653]], "relaxed_in": "r²SCAN+rVV10", "starting_structure": "a calculated one from the Open Quantum Materials Database"}, "ground_state": {"method": "r²SCAN+rVV10", "program": "our DFT code", "energy_above_hull_meV_per_atom": 44, "magnetic_order": "none"}, "notes_on_the_results": {"notes": ["Part of Zr 4d lies far down, among the s bands, which pull its lower mark down to −10.0 eV, and can pull its centre too, which comes out at −4.23 eV, so neither is given as a value.", "Energies are from the Fermi level, and states are counted down to −12 eV, or −17 for Cs 5p, Zr 4d, Te 5s, Te 5p and S 3p. A shell may have gaps between its marks, so its centre is a mean and needn't be a level. Weight in a distant band can pull a mark far out, and the centre too.", "Within 1.5 eV of the Fermi level the density of states, per eV and atom and averaged over about 0.1 eV, is highest (1.14) at +1.10 eV. Within 1.5 eV of the Fermi level it is lowest (0.023) at −0.05 eV."]}, "run_times": {"this_property": ["Our DFT code, r²SCAN+rVV10 single point with density of states (12 atoms, 400 k-points, 2,268-point k-mesh for the density of states): 1.9 min on 16 vCPUs (Intel Xeon)."]}}